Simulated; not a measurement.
{"formula": "Li2ReCl6", "space_group": "R-3", "property": "magnetic ground state among collinear orders", "method": {"name": "r²SCAN+rVV10", "program": "dft", "known_error": "On insulators without a U in our tests, it told rightly whether a magnet has a net moment or is an antiferromagnet in 124 of 135, missed measured ordered moments by 0.4 μB on average, and gave an order to 9 of 22 that really have none. Its competing phases and elements may have used any of our builds. Put on one zero, their energies agreed within 0.13 meV per atom in nine of ten, but about one magnetic run in fifty ended in another state."}, "notes": ["The moments are spins alone, and a site's is that within a sphere whose radius is about 0.4 of its atom's shortest bond. That holds only a third to three quarters of a 4d or 5d ion's spin.", "The values with spin–orbit coupling rest on a further run, with no atom moved and the spins started along c. All the others leave it out.", "Without a U, the gap in r²SCAN+rVV10 of a compound with moments on an open d shell can be several times too narrow.", "With spin–orbit coupling a gap in r²SCAN+rVV10 is usually too narrow, so it needn't be nearer the real one than the gap without.", "The magnetic orders were compared without spin–orbit coupling, which is strong on Re, and can change which is lowest."], "caution": "Some of these results are doubtful; see the notes after them.", "structure": {"cell": {"a": 6.192, "c": 17.248}, "sites": [["Li", "6c", 0, 0, 0.3322], ["Re", "3a", 0, 0, 0], ["Cl", "18f", 0.003, 0.3147, 0.0787]], "relaxed_in": "r²SCAN+rVV10", "starting_structure": "a calculated one, made by putting other elements into a structure from the Materials Project or the Crystallography Open Database and relaxing it with the learned potential PET-OMat"}, "values": {"magnetic_order": "antiferromagnetic", "kind_of_order_is_decided_in_this_method": true, "net_moment_μB_per_formula_unit": 0.0, "site_moments_μB": {"Re": [1.83, -1.83], "Cl": [0.05, -0.05]}, "with_spin_orbit": {"sizes_of_spin_moments_μB": {"Re": 1.8}}, "without_it_on_the_same_k_points": {"sizes_of_spin_moments_μB": {"Re": 1.84}}, "list_of_orders": [{"order": "the ground state's order (spins opposed in 2/3 of the Re–Re pairs at 6.19 Å and 2/3 at 6.77 Å)", "energy_meV_per_magnetic_atom": -7.6}, {"order": "spins opposed in 2/3 of the Re–Re pairs at 6.19 Å and 1/3 at 6.77 Å", "energy_meV_per_magnetic_atom": -6.4}, {"order": "spins opposed in none of the Re–Re pairs at 6.19 Å and all at 6.77 Å", "energy_meV_per_magnetic_atom": -3.6}, {"order": "parallel spins", "energy_meV_per_magnetic_atom": 0}]}, "ground_state": {"method": "r²SCAN+rVV10", "program": "dft", "energy_above_hull_meV_per_atom": 0}, "notes_on_the_results": {"notes": ["By their coarse meshes of k-points, the list's energies can be several meV off.", "Spins are opposed in 2/3 of the Re–Re pairs at 6.19 Å and in 2/3 at 6.77 Å. The spins form alternating (012) layers, 4.6 Å apart. With its spins parallel, the net moment is 3.00 μB per formula unit, which counts the spin outside the spheres too.", "This is the lowest state found from nine collinear starts. The list's distances and energies, per Re, are from rougher runs with fewer k-points, on the structure relaxed from parallel spins. With the two compared states relaxed and with the full k-points, this state lies 7.6 meV per Re below parallel spins. The list leaves out the state without moments, which lies at +1438."]}}